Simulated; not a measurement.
{"formula": "ZrMoP", "space_group": "P-62m", "property": "relaxed structure and formation energy", "method": {"name": "r²SCAN", "program": "dft", "known_error": "On compounds other than oxides and halides in our tests, it missed measured formation enthalpies by 0.06 eV per atom and volumes by 1.6% on average. Its competing phases and elements may have used one too. Put on one zero, their energies agreed within 0.13 meV per atom in nine of ten, but about one magnetic run in fifty ended in another state."}, "notes": ["A learned potential took the relaxation's first steps, and DFT finished it. No distortion of lower symmetry was looked for, except any that an order of spins or orbitals brings, so the crystal may be unstable against one.", "The hull is built from a list of measured and predicted phases of these elements, in the same method. Most of those were relaxed by a learned potential and then loosely by DFT, which in a few left the potential's cell as it was.", "In our tests the cohesive energies of 22 transition metals missed by 0.4 eV per atom on average, and a compound carries its elements' errors in proportion.", "The states at the Fermi level are averaged over about 0.1 eV.", "A label such as P1 counts that element's sites, in the structure's order.", "The formation energy is relative to ω-Zr (lower in r²SCAN than its usual form), bcc Mo and black P (measured enthalpies usually start from red P or else from white P, which lies higher).", "Our list of phases has no other structure of this formula, so none was compared."], "values": {"formation_energy_eV_per_atom": -1.074, "energy_above_hull_meV_per_atom": 0, "cohesive_energy_eV_per_atom": 5.98, "band_gap_eV": 0.0, "states_at_fermi_level_per_eV_per_atom": 0.38, "unenhanced_sommerfeld_coefficient_mJ_per_K2_per_mol_of_atoms": 0.9, "density_g_per_cm3": 7.57, "volume_Å3_per_atom": 15.96, "magnetic_order": "none", "dimensions_of_bonding": 3, "is_polar": false, "nearest_neighbours_Å": {"Mo–P": 2.45, "Zr–P": 2.73}, "neighbours": {"Zr": "5 P (4 at 2.73 and 1 at 2.80 Å), 6 Mo (2 at 2.95 and 4 at 2.99 Å) and 6 Zr (2 at 3.45 and 4 at 3.66 Å)", "Mo": "4 P (2 at 2.45 and 2 at 2.64 Å), 6 Zr (2 at 2.95 and 4 at 2.99 Å) and 2 Mo at 3.02 Å", "P1": "6 Mo at 2.45 Å and 3 Zr at 2.80 Å [PMo₆Zr₃ tricapped trigonal prism]", "P2": "3 Mo at 2.64 Å and 6 Zr at 2.73 Å"}, "lowest_mixture_of_other_formulas": [{"formula": "ZrP", "space_group": "P6_3/mmc", "share_of_atoms": 0.667, "formation_energy_eV_per_atom": -1.557, "structure_is_from": "the Materials Project"}, {"formula": "Mo", "share_of_atoms": 0.333}], "energy_above_that_mixture_meV_per_atom": -35}, "structure": {"cell": {"a": 6.938, "c": 3.445}, "sites": [["Zr", "3f", 0.4034, 0, 0], ["Mo", "3g", 0.7485, 0, 0.5], ["P", "1a", 0, 0, 0], ["P", "2d", "1/3", "2/3", 0.5]], "relaxed_in": "r²SCAN", "before_relaxation": {"source": "a calculated one from the Materials Project", "space_group": "P-62m", "cell": {"a": 6.94, "c": 3.445}, "sites": [["Zr", "3f", 0.4037, 0, 0], ["Mo", "3g", 0.7486, 0, 0.5], ["P", "1a", 0, 0, 0], ["P", "2d", "1/3", "2/3", 0.5]]}}, "notes_on_the_results": {"notes": ["Through its 5 P, Zr shares edges with 6 Zr and 6 Mo, and corners with 10 Zr (Zr–P–Zr 120 to 134°) and 6 Mo. Through its 4 P, Mo shares edges with 6 Zr and 2 Mo, and corners with 6 Zr and 10 Mo (Mo–P–Mo 89 to 138°).", "The relaxed crystal is itself among the listed phases, one from the Materials Project, and the Materials Project or the COD lists a sample in its space group.", "No lower state came from starting with parallel or opposed spins."]}, "run_times": {"relaxation_and_ground_state": ["r²SCAN single point, 11 runs: from 6 s (9 atoms, 250 k-points, light settings) to 75 s (18 atoms, 180 k-points, spin-polarised, light settings) on 4 vCPUs, summing to 4.3 min.", "r²SCAN single point (18 atoms, 180 k-points, spin-polarised, light settings): 16 s on 16 vCPUs (AMD EPYC).", "r²SCAN relaxation (9 atoms, 297 k-points, 6 steps): 22 s on 4 vCPUs (Intel Xeon Platinum 8488C).", "r²SCAN relaxation (9 atoms, 686 k-points, 4 steps): 14 s on 16 vCPUs (AMD EPYC).", "r²SCAN single point with band energies (9 atoms, 432 k-points, bands at 158 k-points): 18 s on 4 vCPUs (AMD EPYC).", "Together these used 28 vCPU-minutes."]}}